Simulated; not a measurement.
{"formula": "RhAu5", "space_group": "Amm2", "property": "orbital make-up of the electronic states", "method": {"name": "r²SCAN, with Löwdin's projections of the states", "program": "our DFT code", "known_error": "In our tests on 61 crystals, our DFT code and VASP agreed within 0.05 eV on a centre and 1 point on a share nine times in ten, but another choice of orbitals often changes a share by 10 to 60% of itself, and typically moves a centre by 0.1 eV, or by 0.3 for an early metal's d and 0.7 for a metal's p."}, "notes": ["Our DFT code projects the states on free atoms' orbitals, made orthogonal by Löwdin's method, and our own script averages over energy, so counts and shares are approximate.", "A shell's centre is the mean energy of the middle 80% of its filled states, over all its element's atoms, and its marks are the means around their 10% and 90% points. Its count includes its share of the bonds, so a formally empty shell has one too.", "Energies are from the Fermi level, and states are counted down to −12 eV. A shell may have gaps between its marks, so its centre is a mean and needn't be a level. Weight in a distant band can pull a mark far out, and the centre too.", "Densities of states are of both spins, and are converged to about 5%, except beside narrow peaks and in dips. Those at the Fermi level are averaged over about 0.1 eV, so beside a steep edge they take in its tail.", "The rest of the states lies in shells that aren't named, such as most elements' outer s, or in no orbital, as between the atoms. Most metals' empty p shells aren't projected on, so their neighbours' counts and shares take in part of that weight.", "These states are calculated without spin–orbit coupling, which would split Au 5d.", "The remaining notes are on the crystal's structure and ground state.", "The magnetic orders were compared without spin–orbit coupling, which is strong on Rh, and can change which is lowest.", "r²SCAN can give a metal moments that are too large, or that the real one lacks, and can choose the wrong order."], "caution": "The crystal's structure or ground state is in some doubt; see the notes after the results.", "structure": {"cell": {"a": 4.813, "b": 2.825, "c": 14.961}, "sites": [["Rh", "2a", 0, 0, 0], ["Au", "2a", 0, 0, 0.3355], ["Au", "2a", 0, 0, 0.6619], ["Au", "2b", 0.5, 0, 0.2228], ["Au", "2b", 0.5, 0, 0.553], ["Au", "2b", 0.5, 0, 0.8902]], "relaxed_in": "r²SCAN", "starting_structure": "a calculated one from the Alexandria database"}, "values": {"filled_shells": {"Rh 4d": {"electrons_per_atom": 8.4, "centre_eV": -1.82, "lower_mark_eV": -4.8, "upper_mark_eV": -0.4}, "Au 5d": {"electrons_per_atom": 9.7, "centre_eV": -4.26, "lower_mark_eV": -6.3, "upper_mark_eV": -2.1}}, "states_at_the_fermi_level_per_eV_per_atom": 0.46, "mean_states_per_eV_per_atom_in_ranges_from_the_fermi_level": {"−1.5 to 0 eV": 0.85, "−0.3 to 0 eV": 0.48, "0 to 0.3 eV": 0.53, "0 to 1.5 eV": 0.36}, "shares_at_the_fermi_level_percent": {"Rh 4d": 53, "Au 5d": 18, "the rest": 29}, "states_at_the_fermi_level_per_eV_per_atom_of_its_element": {"Rh 4d": 1.46, "Au 5d": 0.1}}, "ground_state": {"method": "r²SCAN", "program": "our DFT code", "energy_above_hull_meV_per_atom": 95, "magnetic_order": "antiferromagnetic", "kind_of_order_is_decided_in_this_method": false}, "notes_on_the_results": {"notes": ["Within 1.5 eV of the Fermi level the density of states, per eV and atom and averaged over about 0.1 eV, is highest (1.08) at −1.20 eV. Within 1.5 eV of the Fermi level it is lowest (0.27) at +1.05 eV.", "The remaining notes are on the crystal's structure and ground state.", "The magnetic order is undecided, since the lowest states are too close to rank with confidence."]}, "run_times": {"this_property": ["Our DFT code, r²SCAN single point with density of states (12 atoms, 676 k-points, 4,032-point k-mesh for the density of states, spin-polarised): 7.0 min on 16 vCPUs (Intel Xeon)."]}}